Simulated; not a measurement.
{"formula": "Ag4ZnSn", "space_group": "P4/mmm", "property": "relaxed structure and formation energy", "method": {"name": "r²SCAN", "program": "dft", "known_error": "On alloys and other crystals with few anions or none in our tests, it missed measured formation enthalpies by 0.05 eV per atom and volumes by 1.5% on average. Its competing phases and elements may have used any of our builds. Put on one zero, their energies agreed within 0.13 meV per atom in nine of ten, but about one magnetic run in fifty ended in another state."}, "notes": ["The values with spin–orbit coupling rest on a further run, with no atom moved. All the others leave it out.", "The hull is built from a list of measured and predicted phases of these elements, in the same method. Most of those were relaxed by a learned potential and then loosely by DFT, which in a few left the potential's cell as it was.", "In our tests the cohesive energies of 22 transition metals missed by 0.4 eV per atom on average, and a compound carries its elements' errors in proportion.", "The states at the Fermi level are averaged over about 0.1 eV.", "A label such as Ag1 counts that element's sites, in the structure's order.", "The formation energy is relative to fcc Ag, hcp Zn and grey Sn.", "Our list of phases has no other structure of this formula, so none was compared.", "r²SCAN puts grey tin, the reference for Sn, about 0.1 eV per atom too far below white tin, the metal (against the real difference in Mehl et al., arXiv:2010.07168). So a metal's formation energy can be about 0.1 eV too high for each Sn atom, as our fit to measured intermetallics also finds, with a wide scatter. That changes its energy above the hull only where elemental Sn is a competing phase."], "caution": "Some of these results are doubtful; see the notes after them.", "structure": {"cell": {"a": 3.07, "c": 11.522}, "sites": [["Ag", "2g", 0, 0, 0.3054], ["Ag", "2h", 0.5, 0.5, 0.1395], ["Zn", "1a", 0, 0, 0], ["Sn", "1d", 0.5, 0.5, 0.5]], "relaxed_in": "r²SCAN", "before_relaxation": {"source": "a calculated one from the Alexandria database", "space_group": "P4/mmm", "cell": {"a": 3.52, "c": 9.044}, "sites": [["Ag", "2g", 0, 0, 0.3164], ["Ag", "2h", 0.5, 0.5, 0.1547], ["Zn", "1a", 0, 0, 0], ["Sn", "1d", 0.5, 0.5, 0.5]]}}, "values": {"formation_energy_eV_per_atom": 0.04, "energy_above_hull_meV_per_atom": 59, "cohesive_energy_eV_per_atom": 2.66, "band_gap_eV": 0.0, "states_at_fermi_level_per_eV_per_atom": 0.25, "unenhanced_sommerfeld_coefficient_mJ_per_K2_per_mol_of_atoms": 0.58, "density_g_per_cm3": 9.41, "volume_Å3_per_atom": 18.1, "magnetic_order": "none", "formation_energy_with_spin_orbit_eV_per_atom": 0.041, "band_gap_with_spin_orbit_eV": 0.0, "states_at_fermi_level_with_spin_orbit_per_eV_per_atom": 0.25, "dimensions_of_bonding": 3, "is_polar": false, "nearest_neighbours_Å": {"Ag–Zn": 2.7, "Ag–Ag": 2.89, "Sn–Sn": 3.07}, "neighbours": {"Ag1": "8 Ag (4 at 2.89 and 4 at 3.07 Å) and 4 Sn at 3.12 Å", "Ag2": "4 Zn at 2.70 Å and 8 Ag (4 at 2.89 and 4 at 3.07 Å)", "Zn": "8 Ag at 2.70 Å and 4 Zn at 3.07 Å", "Sn": "4 Sn at 3.07 Å and 8 Ag at 3.12 Å [cuboctahedron]"}, "lowest_mixture_of_other_formulas": [{"formula": "Ag2Zn", "space_group": "P-62m", "share_of_atoms": 0.5, "formation_energy_eV_per_atom": -0.038, "structure_is_from": "Alexandria"}, {"formula": "Ag", "share_of_atoms": 0.333}, {"formula": "Sn", "share_of_atoms": 0.167}], "energy_above_that_mixture_meV_per_atom": 59}, "notes_on_the_results": {"notes": ["DFT reaches this structure both by itself and after a learned potential has taken the relaxation's first steps. No distortion of lower symmetry was looked for, except any that an order of spins or orbitals brings, so the crystal may be unstable against one.", "The crystal's relaxation moved far from the starting structure.", "No lower state came from starting with parallel or opposed spins."]}, "run_times": {"relaxation_and_ground_state": ["The learned potential PET-MAD, first guess at the structure, which DFT may not use (6 atoms): 17 s on 4 vCPUs (AMD EPYC).", "r²SCAN single point, 11 runs: from 7 s (6 atoms, 288 k-points, light settings) to 26 s (12 atoms, 144 k-points, spin-polarised, light settings) on 4 vCPUs (AMD EPYC), summing to 2.6 min.", "r²SCAN relaxation, 4 runs (6 atoms): from 9 s (128 k-points, 5 steps) to 44 s (324 k-points, 20 steps) on 4 vCPUs (AMD EPYC), summing to 1.7 min.", "r²SCAN relaxation (6 atoms, 768 k-points, 8 steps): 11 s on 16 vCPUs (AMD EPYC).", "r²SCAN single point with band energies (6 atoms, 392 k-points, bands at 196 k-points): 19 s on 4 vCPUs (AMD EPYC).", "r²SCAN single point with density of states (6 atoms, 200 k-points, 1,600-point k-mesh for the density of states): 15 s on 4 vCPUs (AMD EPYC).", "r²SCAN+SOC single point with density of states (6 atoms, 200 k-points, 1,600-point k-mesh for the density of states): 13 s on 16 vCPUs (AMD EPYC).", "Together these used 27 vCPU-minutes."]}}